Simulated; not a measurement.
{"formula": "FeScIrO6", "space_group": "P-31c", "property": "phonon spectrum", "method": {"name": "harmonic phonons by finite displacements in r²SCAN+U", "program": "The DFT code for the forces and phonopy 4.13 for the interpolation, with our own scripts for the force constants and sums", "known_error": "In our tests of r²SCAN on magnetic insulators, mostly with a U, the highest optical frequency at Γ, without any longitudinal shift, was typically 1% from the measured one and at worst 35% (17 crystals), and the entropy, which lacks the spins' part, up to 22% too low (4)."}, "notes": ["The force constants are from frozen waves at 4 distinct wavevectors, on a superlattice that is at least 10 Å across.", "The sums over the modes are given whether or not the crystal survives to each temperature, and leave out anharmonicity, thermal expansion and the spins' part.", "The forces are those of its calculated ferrimagnetic order at 0 K.", "An instability between the calculated wavevectors could be missed, as could a weak one to a uniform strain.", "The Debye temperature is that of a Debye spectrum with the same mean frequency, and can lie far from the usual one, which rests on the sound waves.", "The dispersion's lines are in the reciprocal axes of the conventional cell, and run from Γ up to the wave that doubles the primitive cell. A point with * is interpolated, which is least sure for the lowest branches, and can make a real mode imaginary. Without the LO–TO splitting, its longitudinal modes may be too low at ζ = 0, and any interpolated point is less sure.", "The values leave out spin–orbit coupling.", "The remaining notes are on the crystal's structure and ground state.", "The magnetic orders were compared without spin–orbit coupling, which is strong on Ir, and can change which is lowest.", "r²SCAN+U can choose the wrong magnetic order, or give one to a crystal that really has none."], "caution": "Some of these results are doubtful; see the notes after them.", "values": {"has_imaginary_modes": false, "highest_frequency_cm-1": 710, "optical_frequencies_at_gamma_cm-1": [101, 109, 109, 123, 159, 159, 168, 171, 207, 207, 222, 222, 246, 266, 266, 289, 289, 289, 299, 299, 328, 328, 338, 341, 341, 381, 421, 427, 427, 447, 452, 458, 458, 469, 469, 470, 470, 526, 562, 562, 568, 568, 575, 576, 586, 586, 604, 604, 675, 700, 703], "frequencies_at_zone_boundary_cm-1": {"A": [69, 69, 69, 69, 94, 94, 132, 132, 194, 194, 194, 194, 239, 239, 239, 239, 245, 245, 294, 294, 294, 294, 307, 307, 335, 335, 335, 335, 406, 406, 443, 443, 443, 443, 454, 454, 469, 469, 469, 469, 565, 565, 565, 565, 572, 572, 596, 596, 596, 596, 634, 634, 702, 702], "M": [88, 101, 108, 111, 118, 130, 149, 155, 158, 168, 179, 180, 212, 219, 242, 262, 263, 264, 269, 278, 279, 294, 299, 304, 326, 330, 334, 370, 399, 402, 431, 445, 457, 461, 464, 472, 474, 475, 479, 485, 535, 551, 552, 554, 572, 586, 593, 597, 605, 612, 676, 676, 688, 701], "L": [106, 106, 107, 107, 117, 117, 155, 155, 169, 169, 177, 177, 207, 207, 251, 251, 269, 269, 282, 282, 286, 286, 294, 294, 326, 326, 352, 352, 402, 402, 443, 443, 454, 454, 465, 465, 476, 476, 483, 483, 549, 549, 555, 555, 567, 567, 598, 598, 609, 609, 680, 680, 691, 691]}, "dispersion_cm-1": {"(ζ, 0, 0)": {"ζ = 0": [0, 0, 0, 101, 109, 109, 123, 159, 159, 168, 171, 207, 207, 222, 222, 246, 266, 266, 289, 289, 289, 299, 299, 328, 328, 338, 341, 341, 381, 421, 427, 427, 447, 452, 458, 458, 469, 469, 470, 470, 526, 562, 562, 568, 568, 575, 576, 586, 586, 604, 604, 675, 700, 703], "ζ = 1/4*": [62, 80, 107, 114, 118, 119, 129, 139, 168, 171, 180, 191, 205, 219, 232, 232, 260, 269, 273, 291, 291, 303, 310, 320, 327, 337, 339, 343, 394, 413, 423, 450, 456, 456, 463, 465, 466, 467, 473, 481, 531, 551, 558, 560, 570, 571, 586, 588, 596, 606, 641, 682, 689, 709], "ζ = 1/2": [88, 101, 108, 111, 118, 130, 149, 155, 158, 168, 179, 180, 212, 219, 242, 262, 263, 264, 269, 278, 279, 294, 299, 304, 326, 330, 334, 370, 399, 402, 431, 445, 457, 461, 464, 472, 474, 475, 479, 485, 535, 551, 552, 554, 572, 586, 593, 597, 605, 612, 676, 676, 688, 701]}, "(ζ, ζ, 0)": {"ζ = 0": [0, 0, 0, 101, 109, 109, 123, 159, 159, 168, 171, 207, 207, 222, 222, 246, 266, 266, 289, 289, 289, 299, 299, 328, 328, 338, 341, 341, 381, 421, 427, 427, 447, 452, 458, 458, 469, 469, 470, 470, 526, 562, 562, 568, 568, 575, 576, 586, 586, 604, 604, 675, 700, 703], "ζ = 1/3*": [108, 108, 115, 128, 130, 130, 145, 145, 164, 177, 180, 180, 207, 207, 248, 255, 255, 265, 272, 272, 291, 297, 302, 302, 324, 324, 354, 354, 394, 401, 436, 451, 451, 453, 465, 465, 471, 477, 481, 481, 534, 534, 565, 568, 580, 580, 587, 587, 623, 623, 674, 686, 686, 705], "ζ = 1/2": [88, 101, 108, 111, 118, 130, 149, 155, 158, 168, 179, 180, 212, 219, 242, 262, 263, 264, 269, 278, 279, 294, 299, 304, 326, 330, 334, 370, 399, 402, 431, 445, 457, 461, 464, 472, 474, 475, 479, 485, 535, 551, 552, 554, 572, 586, 593, 597, 605, 612, 676, 676, 688, 701]}, "(0, 0, ζ)": {"ζ = 0": [0, 0, 0, 101, 109, 109, 123, 159, 159, 168, 171, 207, 207, 222, 222, 246, 266, 266, 289, 289, 289, 299, 299, 328, 328, 338, 341, 341, 381, 421, 427, 427, 447, 452, 458, 458, 469, 469, 470, 470, 526, 562, 562, 568, 568, 575, 576, 586, 586, 604, 604, 675, 700, 703], "ζ = 1/4*": [36, 36, 56, 95, 95, 102, 126, 155, 173, 173, 206, 206, 207, 224, 224, 250, 257, 257, 290, 290, 294, 298, 298, 326, 330, 330, 339, 339, 391, 417, 432, 432, 449, 454, 454, 456, 468, 468, 470, 470, 550, 563, 563, 567, 567, 575, 584, 589, 589, 602, 602, 670, 701, 704], "ζ = 1/2": [69, 69, 69, 69, 94, 94, 132, 132, 194, 194, 194, 194, 239, 239, 239, 239, 245, 245, 294, 294, 294, 294, 307, 307, 335, 335, 335, 335, 406, 406, 443, 443, 443, 443, 454, 454, 469, 469, 469, 469, 565, 565, 565, 565, 572, 572, 596, 596, 596, 596, 634, 634, 702, 702]}}, "density_of_states": {"bin_width_cm-1": 40, "percent_of_modes": [0, 1, 8, 6, 8, 5, 8, 9, 7, 2, 4, 15, 2, 5, 10, 3, 3, 4]}, "mean_frequency_cm-1": 372, "mean_frequency_by_element_cm-1": {"Fe": 195, "Sc": 264, "Ir": 196, "O": 449}, "debye_temperature_of_the_mean_frequency_K": 713, "widest_gap_cm-1": 38, "branch_groups": [{"branches": 28, "range_cm-1": [0, 370], "kinetic_energy_percent": {"O": 42, "Fe": 21, "Ir": 19, "Sc": 18}}, {"branches": 12, "range_cm-1": [381, 488], "kinetic_energy_percent": {"O": 91}}, {"branches": 14, "range_cm-1": [526, 710], "kinetic_energy_percent": {"O": 95}}], "zero_point_energy_meV_per_atom": 69.1, "vibrational_free_energy_meV_per_atom": {"50 K": 69, "100 K": 68, "200 K": 60, "298 K": 46, "600 K": -34, "1000 K": -196}, "vibrational_entropy_J_per_K_mol_atoms": {"50 K": 0.8, "100 K": 3.7, "200 K": 10.9, "298 K": 17.6, "600 K": 32.5, "1000 K": 44.6}, "isochoric_heat_capacity_J_per_K_mol_atoms": {"50 K": 2.1, "100 K": 6.7, "200 K": 14.5, "298 K": 18.8, "600 K": 23.1, "1000 K": 24.2}, "isochoric_specific_heat_at_298_K_J_per_g_K": 0.434, "mean_on_site_force_constant_N_per_m": {"Fe": 141, "Sc": 227, "Ir": 682, "O": 211}, "rms_displacement_along_one_axis_at_298_K_Å": {"Fe": 0.071, "Sc": 0.072, "Ir": 0.051, "O": 0.072}, "rms_displacement_along_one_axis_at_0_K_Å": {"Fe": 0.042, "Sc": 0.043, "Ir": 0.025, "O": 0.053}, "rms_displacement_by_axis_at_298_K_Å": {"Fe": {"c": 0.071, "perpendicular to c": 0.071}, "Sc": {"c": 0.09, "perpendicular to c": 0.061}, "Ir": {"c": 0.056, "perpendicular to c": 0.049}, "O": {"c": 0.075, "perpendicular to c": 0.071}}}, "structure": {"cell": {"a": 5.09, "c": 8.705}, "sites": [["Fe", "2b", 0, 0, 0], ["Sc", "2c", "1/3", "2/3", 0.25], ["Ir", "2d", "2/3", "1/3", 0.25], ["O", "12i", 0.0224, 0.3476, 0.6263]], "relaxed_in": "r²SCAN+U (U = 2.5 eV on Fe)", "starting_structure": "a calculated one from the Alexandria database"}, "ground_state": {"method": "r²SCAN+U", "program": "dft", "energy_above_hull_meV_per_atom": 99, "magnetic_order": "ferrimagnetic"}, "notes_on_the_results": {"notes": ["With so small a gap the electrons are smeared by 0.15 eV, as a metal's are, which can put some of them across it.", "The band gap in r²SCAN+U is too small for Born charges, so the LO–TO splitting is left out near Γ, and the top of each band of modes may be too low. So may the highest frequency, and any gap between the bands may be too wide or not be real.", "The zone's boundary is listed only where a wave doubles the cell. The softest mode there has 52% of its kinetic energy on Ir, 22% on O, 13% on Fe and 12% on Sc, and moves the atoms mostly perpendicular to c.", "The remaining notes are on the crystal's structure and ground state.", "The crystal has moments on Ir, which has no U, and in our tests on such compounds so narrow a gap in r²SCAN+U was typically a seventh of HSE06's."]}, "run_times": {"this_property": ["r²SCAN+U single point, 48 runs (spin-polarised): from 16 s (18 atoms, 384 k-points) to 3.3 min (36 atoms, 192 k-points) on 16 vCPUs, summing to 95 min.", "phonopy, phonon spectrum and thermal properties from given force constants (18 atoms): 3 s on 4 vCPUs (AMD EPYC).", "phonopy, phonon density of states from given force constants (18 atoms): 2 s on 4 vCPUs (AMD EPYC).", "phonopy, phonon dispersion from given force constants (18 atoms): 1 s on 4 vCPUs (AMD EPYC).", "Together these used 25 vCPU-hours."]}}